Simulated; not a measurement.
{"property": "segregation of a dopant, solute or vacancy to a planar fault", "host": "Rh", "host_structure": "fcc", "fault": "intrinsic stacking fault on (1 1 1)", "guest": "Hf on a site of Rh", "series": ["Guests on sites of Rh at the intrinsic stacking fault on (1 1 1) in fcc Rh"], "definition": "A segregation energy is that of the cell with the guest at a site, less that with it at the reference, 12.1 Å from the fault's middle. A negative one means that the fault binds the guest.", "method": "r²SCAN, with plane waves and PAW, in a fixed periodic cell of 132 sites, in which the faults lie 24 Å apart and the guest 9.3 Å from its images. The learned potential PET-MAD, which knows no charge, relaxed 15 starts, with the guest or its neighbours pushed off each site. r²SCAN relaxed every atom, from each ideal site, keeping each start's symmetry. The plane waves faded out smoothly about a cutoff of 450 eV, with Gaussian smearing of 0.2 eV, and energies are taken to zero width. It was relaxed on 4×4×1 k-points, and its energy is on 7×7×2. The DFT code's search for lower electronic states ran on each final structure, on the coarser mesh, and included magnetic ones. PBEsol and RPBE repeated the main sites as single points on r²SCAN's structures, at 360 and 360 eV. The structures were scaled by 0.995 for PBEsol and 1.014 for RPBE, which brings the pure host to that functional's own volume. There is no spin–orbit coupling, and no vibration or temperature. Neighbours are listed out to 3.28 Å, or to 1.22 times the nearest one's distance if that is more.", "known_errors": "No segregation energy has been checked directly. The changes that they imply in an intrinsic fault's energy missed their check against four measured alloys of Cu and Ag, with 5 to 10% of solute: all fell, as measured, but the median error was 75% (8 mJ/m²), and the three of Cu fell too far. Wider or longer cells, or denser k-meshes, moved the energies of ten substitutional solutes in nonmagnetic elemental metals by 0.005 eV (5%) on average, and at most by 0.02. Larger cells weren't tried in compounds. A search with three times the starts and no symmetry changed one of 13 cases drawn at random, none of them an interstitial, by over 0.01 eV. That was Ni in TiN, by 0.06, which can leave its site in several directions. A metal's expansion is an estimate, corrected by the finer mesh's stress and a guessed stiffness, and can differ by 0.05 Å from its relaxed structure's.", "segregation_energy_on_the_site_nearest_the_fault's_middle_eV": {"r2SCAN": -0.202, "PBEsol": -0.195, "RPBE": -0.17}, "agreement": "The methods agree on the sign. They span 0.032, or 17% of their mean size.", "sites": [{"height_ang": -1.11, "segregation_energy_eV": {"r2SCAN": -0.202, "PBEsol": -0.195, "RPBE": -0.17}, "r2SCAN": {"without_the_guest": {"stacking": "hexagonal", "neighbours_ang": "9 Rh at 2.687, 3 Rh at 2.702", "bader_charge_e": -0.01}, "neighbours_ang": "3 Rh at 2.704, 6 Rh at 2.713, 3 Rh at 2.734", "move_off_the_site_ang": 0.04, "bader_charge_e": 1.76, "segregation_on_the_coarser_mesh_eV": -0.285}}, {"height_ang": -3.3, "segregation_energy_eV": {"r2SCAN": -0.145, "PBEsol": -0.126, "RPBE": -0.116}, "r2SCAN": {"without_the_guest": {"stacking": "cubic", "neighbours_ang": "6 Rh at 2.684, 6 Rh at 2.688", "bader_charge_e": 0.01}, "neighbours_ang": "9 Rh at 2.704, 3 Rh at 2.741", "move_off_the_site_ang": 0.03, "bader_charge_e": 1.76, "segregation_on_the_coarser_mesh_eV": -0.184}}, {"height_ang": -5.49, "segregation_energy_eV": {"r2SCAN": 0.034}, "r2SCAN": {"without_the_guest": {"stacking": "cubic", "neighbours_ang": "3 Rh at 2.683, 9 Rh at 2.688", "bader_charge_e": 0.0}, "neighbours_ang": "6 Rh at 2.706, 6 Rh at 2.719", "move_off_the_site_ang": 0.01, "bader_charge_e": 1.76, "segregation_on_the_coarser_mesh_eV": 0.015}}, {"height_ang": -9.88, "segregation_energy_eV": {"r2SCAN": 0.0}, "r2SCAN": {"without_the_guest": {"stacking": "cubic", "neighbours_ang": "12 Rh at 2.688", "bader_charge_e": 0.0}, "neighbours_ang": "6 Rh at 2.705, 6 Rh at 2.720", "move_off_the_site_ang": 0.0, "bader_charge_e": 1.76, "segregation_on_the_coarser_mesh_eV": -0.008}}, {"height_ang": 12.07, "role": "the reference", "stands_at_eV": 0.0, "r2SCAN": {"without_the_guest": {"stacking": "cubic", "neighbours_ang": "12 Rh at 2.688", "bader_charge_e": 0.0}, "neighbours_ang": "6 Rh at 2.706, 6 Rh at 2.719", "move_off_the_site_ang": 0.0, "bader_charge_e": 1.76}}], "change_in_the_fault's_energy_for_each_percent_of_those_sites_mJ_per_m2": {"about": "It's an estimate for dilute guests spread at random, with no segregation. One part sums the energies on the 6 atomic planes of Rh nearest the fault, and is uncertain by about 0.8, from the reference alone. The other is from the fault's own stress, as each per cent changes the lattice by +0.135%, taken as alike along all axes.", "r2SCAN": -18.1, "its_parts": {"from_the_sites": -16.0, "from_the_lattice": -2.1}}, "relaxation_volume_at_the_reference_from_the_cell's_pressure_r2SCAN_ang3": 5.6, "clean_fault_r2SCAN": {"energy_mJ_per_m2": 248, "expansion_along_the_normal_ang": 0.0, "volume_for_each_site_ang3": 13.73}, "perfect_crystal_r2SCAN": {"space_group": "Fm-3m (225)", "unstrained_cell_to_which_the_indices_refer": {"a_ang": 3.801, "b_ang": 3.801, "c_ang": 3.801, "alpha": 90.0, "beta": 90.0, "gamma": 90.0}, "bulk_modulus_at_fixed_shape_and_sites_GPa": 281}, "structures_r2SCAN": {"about": "The atoms are those nearest the guest, in Å from it, with z along the fault's normal.", "cell_ang": [[8.063, -4.655, 0.0], [0.0, 9.311, 0.0], [0.0, 0.0, 24.144]], "at_a_height_of_-1.11_ang": ["Hf 0.000 0.000 0.000", "Rh 1.380 0.797 2.184", "Rh 0.000 -1.594 2.184", "Rh -1.380 0.797 2.184", "Rh 1.353 2.351 -0.043", "Rh 2.713 -0.003 -0.043", "Rh -1.359 -2.347 -0.043", "Rh 1.359 -2.347 -0.043", "Rh -2.713 -0.003 -0.043", "Rh -1.353 2.351 -0.043", "Rh 1.352 0.780 -2.245", "Rh 0.000 -1.561 -2.245", "Rh -1.352 0.780 -2.245", "Rh -2.684 -1.550 2.171", "Rh 2.684 -1.550 2.171", "Rh 0.000 3.099 2.171", "Rh -2.681 -1.548 -2.234", "Rh 2.681 -1.548 -2.234", "Rh 0.000 3.096 -2.234", "Rh 0.000 0.000 4.355", "Rh 1.348 -3.883 2.175", "Rh -2.688 3.109 2.175", "Rh 4.030 2.327 -0.043", "Rh 0.000 -4.653 -0.043", "Rh -4.030 2.327 -0.043", "Rh 1.342 -3.882 -2.241", "Rh -2.691 3.103 -2.241", "Rh -1.343 -0.776 -4.428", "Rh 0.000 1.551 -4.428", "Rh 1.343 -0.776 -4.428"], "at_the_reference": ["Hf 0.000 0.000 0.000", "Rh 1.353 2.343 0.000", "Rh 2.706 0.000 0.000", "Rh -1.353 -2.343 0.000", "Rh 1.353 -2.343 0.000", "Rh -2.706 0.000 0.000", "Rh -1.353 2.343 0.000", "Rh 1.356 0.783 -2.223", "Rh -1.356 -0.783 2.223", "Rh 1.356 -0.783 2.223", "Rh 0.000 -1.566 -2.223", "Rh 0.000 1.566 2.223", "Rh -1.356 0.783 -2.223", "Rh 2.682 1.549 2.193", "Rh -2.682 -1.549 -2.193", "Rh 0.000 -3.097 2.193", "Rh 2.682 -1.549 -2.193", "Rh -2.682 1.549 2.193", "Rh 0.000 3.097 -2.193", "Rh 4.032 2.328 0.000", "Rh 0.000 4.655 0.000", "Rh 4.032 -2.328 0.000", "Rh 2.693 -3.104 2.201", "Rh 1.342 -3.884 -2.201", "Rh -1.342 3.884 2.201", "Rh -2.693 3.104 -2.201", "Rh 1.344 0.776 4.399", "Rh -1.344 -0.776 -4.399", "Rh 0.000 -1.552 4.399", "Rh 1.344 -0.776 -4.399"]}, "run_times": ["r²SCAN relaxation of the perfect crystal, in the DFT code (1 atoms): 13 s on 8 vCPUs (AMD EPYC).", "r²SCAN relaxation of a fault, with single points of it and of the perfect crystal, in the DFT code (11 atoms): 267 s on 16 vCPUs (AMD EPYC).", "a search of a guest's sites and forms on the learned potential PET-MAD (132 atoms): 66 s on 16 vCPUs (AMD EPYC).", "r²SCAN runs of the wide cell without a guest, in the DFT code, 2 runs (132 atoms): 101 to 260 s each on 16 vCPUs (AMD EPYC).", "r²SCAN relaxation and single point of a guest at one site, in the DFT code, 5 runs (132 atoms): 1,058 to 2,337 s each on 16 vCPUs (AMD EPYC).", "PBEsol search for the perfect crystal's volume, in the DFT code (1 atoms): 7 s on 8 vCPUs (AMD EPYC).", "PBEsol single points on r²SCAN's structures, in the DFT code, 3 runs (132 atoms): 477 to 913 s each on 16 vCPUs (AMD EPYC).", "RPBE search for the perfect crystal's volume, in the DFT code (1 atoms): 8 s on 8 vCPUs (AMD EPYC).", "RPBE single points on r²SCAN's structures, in the DFT code, 3 runs (132 atoms): 369 to 816 s each on 16 vCPUs (AMD EPYC, Intel Xeon)."]}